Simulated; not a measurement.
{"formula": "Zn3BeO4", "space_group": "Pmn2_1", "property": "surface energy and band edges", "of": {"face": "(0 1 0)", "termination": "Zn2O2, with BeO at 0.79 Å beneath it as cut"}, "method": {"name": "r²SCAN on a slab, with HSE06 for the band edges that are marked so", "program": "dft", "known_error": "In our tests on ten faces, ionisation energies were on average 0.4 eV off in HSE06 and 0.8 in r²SCAN, and up to 1.1 and 1.7 too low (MgO), and seven faces' affinities 0.3 and 0.4 eV off on average, and up to 0.9 and 1.2; the surface energy is untested."}, "notes": ["The band edges are the crystal's own, and leave out the face's states in the gap.", "The cut breaks 13.0 Zn–O (1.97 Å) bonds per nm², for the two new faces together.", "The slab is bare and stoichiometric. A learned potential (PET-OMat) chose its cut and starting positions, from which r²SCAN relaxed it, with its middle held. A reconstruction may have been missed.", "The remaining notes are on the crystal's structure and ground state.", "The gap of an oxide of Zn, Cd, In or tetravalent Sn in r²SCAN is often half the real one."], "caution": "The crystal's structure or ground state is in some doubt; see the notes after the results.", "values": {"surface_energy_J_per_m2": 1.25, "ionisation_energy_eV": 6.27, "electron_affinity_eV": 4.06, "ionisation_energy_hse06_eV": 7.05, "electron_affinity_hse06_eV": 3.56, "gap_at_face_eV": 2.06, "filled_surface_states_above_valence_top_eV": 0.16, "tensile_surface_stress_averaged_over_directions_N_per_m": -1.1, "outer_atoms_move_out_from_slab_middle_A": {"O": -0.02, "Zn": -0.3}}, "structure": {"cell": {"a": 6.163, "b": 5.35, "c": 5.011}, "sites": [["Zn", "2a", 0, 0.1536, 0], ["Zn", "4b", 0.2476, 0.3283, 0.4979], ["Be", "2a", 0, 0.8273, 0.4966], ["O", "2a", 0, 0.1199, 0.6066], ["O", "2a", 0, 0.8229, 0.1689], ["O", "4b", 0.2231, 0.6817, 0.6047]], "relaxed_in": "r²SCAN", "starting_structure": "a calculated one from the Alexandria database", "slab": {"atoms": 48, "thickness_A": 16.1, "surface_cell": {"a": 5.01, "b": 6.16, "gamma": 90.0}}}, "ground_state": {"method": "r²SCAN", "program": "dft", "energy_above_hull_meV_per_atom": 23, "magnetic_order": "none"}, "notes_on_the_results": {"notes": ["Another cut of this face gives 1.15 J/m².", "The remaining notes are on the crystal's structure and ground state.", "Learned potentials relaxed some other structures of this formula and put them higher, and DFT didn't calculate them, so one may still be lower."]}, "run_times": {"this_property": ["The learned potential PET-OMat, first guess at the structure, which DFT may not use (16 atoms): 11 s on 4 vCPUs (Intel Xeon).", "The learned potential PET-OMat, screening and relaxations of candidate slabs, 4 runs (at most 128 atoms): from 60 s (1 face) to 5.9 min (13 faces) on 16 vCPUs, summing to 9.8 min.", "r²SCAN relaxation in a fixed cell, 8 runs (cell with vacuum): from 14 s (32 atoms, 12 k-points, 4 steps) to 46 s (80 atoms, 8 k-points, 4 steps) on 16 vCPUs (AMD EPYC), summing to 3.2 min.", "r²SCAN single point, 11 runs: from 11 s (16 atoms, 72 k-points) to 46 s (48 atoms, 16 k-points, cell with vacuum) on 4 vCPUs (AMD EPYC), summing to 4.9 min.", "r²SCAN single point, 5 runs (cell with vacuum): from 18 s (32 atoms, 16 k-points) to 39 s (80 atoms, 12 k-points) on 16 vCPUs (AMD EPYC), summing to 2.0 min.", "r²SCAN single point with band energies, 4 runs (cell with vacuum): from 30 s (48 atoms, 16 k-points, bands at 22 k-points) to 87 s (80 atoms, 12 k-points, bands at 22 k-points) on 16 vCPUs (AMD EPYC), summing to 3.2 min.", "r²SCAN single point with band energies, 2 runs (16 atoms, bands at 1 k-point): 10 s (54 k-points) and 11 s (64 k-points) on 4 vCPUs (AMD EPYC).", "HSE06 single point (16 atoms, 64 k-points): 20 s on 16 vCPUs (AMD EPYC).", "HSE06 single point, 4 runs (cell with vacuum): from 1.8 min (32 atoms, 6 k-points) to 6.7 min (48 atoms, 6 k-points) on 16 vCPUs (AMD EPYC), summing to 14 min.", "Together these used 9.0 vCPU-hours.", "These runs were for 4 cuts of its faces together."]}}